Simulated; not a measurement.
{"formula": "K4TlNp3O12", "space_group": "Im-3m", "property": "band gap", "method": {"name": "HSE06, without phonons or spin–orbit coupling", "program": "dft", "known_error": "We have no test on such magnets, and in our tests on four magnetic dioxides of actinides HSE06 missed the measured gap by 0.3 eV on average."}, "notes": ["Spin–orbit coupling, which is left out, may narrow or close this gap.", "In our tests on 202 insulators with thallium, it took 0.15 eV off the gap in the median, and up to 1.0.", "HSE06 with spin–orbit coupling isn't set up here for magnets.", "The remaining notes are on the crystal's structure and ground state.", "A partly filled 5f shell has several states in r²SCAN, and a calculation can end in one that is up to 0.1 eV per atom above the lowest, with another gap and another ranking of the magnetic orders.", "The ground state's moments on neptunium are the spins alone, without the orbital moments that spin–orbit coupling brings. The real moments on neptunium, and their order, may be quite different, or they may vanish.", "r²SCAN can give a metal moments that are too large, or that the real one lacks, and can choose the wrong order."], "caution": "The crystal's structure or ground state is in some doubt; see the notes after the results.", "structure": {"cell": {"a": 8.602}, "sites": [["K", "8c", 0.25, 0.25, 0.25], ["Tl", "2a", 0, 0, 0], ["Np", "6b", 0, 0.5, 0.5], ["O", "12d", 0.25, 0, 0.5], ["O", "12e", 0.2764, 0, 0]], "relaxed_in": "r²SCAN", "starting_structure": "a calculated one from the Alexandria database"}, "values": {"band_gap_eV": 0.31, "gap_type": null, "least_direct_gap_eV": null, "band_gap_with_spin_orbit_eV": null}, "ground_state": {"method": "r²SCAN", "program": "dft", "energy_above_hull_meV_per_atom": 23, "band_gap_eV": 0.0, "band_gap_with_spin_orbit_eV": 0.0, "magnetic_order": "antiferromagnetic"}, "notes_on_the_results": {"notes": ["Whether the gap is direct is left open, since the calculated cell, of 40 atoms, is nearly 8 copies of a smaller one, whose bands it folds together.", "The remaining notes are on the crystal's structure and ground state.", "r²SCAN puts the filled 5f levels of neptunium too high and the empty ones too low, which can close a gap. Such salts are usually insulators, so the real crystal may well have a gap.", "Spin–orbit coupling takes the ground state's density of states at the Fermi level from 0.03 to 0.01 per eV per atom."]}, "run_times": {"this_property": ["HSE06 single point (40 atoms, 32 k-points, spin-polarised): 8.5 min on 16 vCPUs (Intel Xeon).", "HSE06 single point (40 atoms, 32 k-points, spin-polarised): 4.4 min on 32 vCPUs (Intel Xeon).", "PBEsol+U single point, 2 runs (40 atoms, 4 k-points, spin-polarised): 27 s each on 4 vCPUs (Intel Xeon).", "PBEsol+U search for the lowest filling of the orbitals (40 atoms, 4 k-points, spin-polarised, light settings): 3.0 min on 4 vCPUs (Intel Xeon).", "Together these used 4.9 vCPU-hours."]}}